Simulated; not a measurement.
{"formula": "BAs", "space_group": "F-43m", "property": "the bulk modulus, at the volume where the RPA's energy is least", "method": {"name": "the RPA on the bulk modulus, starting from the crystal as relaxed in r²SCAN", "program": "VASP 6.6.1; our DFT code", "by_quantity": ["bulk modulus: RPA"], "in_general": "Exact exchange plus correlation in the random-phase approximation (RPA), on r²SCAN's orbitals, at five volumes, without vibrations. The ground state's own method gives the curve's shape. Against measurements listed by Goldzak et al. (2022) and Levämäki et al. (2014), it missed on average by 2% for seven simple insulators, 4% for ten nonmagnetic transition metals and 7% for five soft metals. r²SCAN missed by 3, 8 and 6%. VASP gives the exchange and correlation energies, or our DFT code for a soft metal, and in a check the other repeats them. Our own scripts choose the cells, combine and extrapolate the runs, and fit the curve.", "caveats": ["The error is judged from the energies' scatter and their changes with the settings, and from the error of the volume, on which a modulus depends steeply. It leaves out the RPA's own error."]}, "notes": ["VASP calculated the energy by the RPA, with exact exchange, on r²SCAN's orbitals, at 11.21, 12.39, 13.69, 15.13 and 16.72 Å³ per atom.", "The error is judged from the energies' scatter and their changes with the settings, and from the error of the volume, on which a modulus depends steeply. It leaves out the RPA's own error. The calculations went as far as 125 k-points."], "caution": "Some of these results are doubtful; see the notes after them.", "values": {"bulk_modulus_by_the_RPA_in_GPa": 142}, "structure": {"cell": {"a": 4.784}, "sites": [["B", "4a", 0, 0, 0], ["As", "4c", 0.25, 0.25, 0.25]], "relaxed_in": "r²SCAN", "starting_structure": "a measured one from the Crystallography Open Database"}, "notes_on_the_results": {"notes": ["Bulk modulus by the RPA: 142 ± 8 GPa, at zero pressure and without vibrations. That is at 13.79 Å³ per atom, where its energy is least.", "From the same cells r²SCAN gives 141 GPa, at its own 13.69 Å³ per atom. The two methods' own moduli differ by no more than the error, so this doesn't settle which is the larger.", "At those volumes the RPA's energy lies 301, 76, 0, 49 and 197 meV per atom above the lowest of them, and r²SCAN's figures are 275, 64, 0, 56 and 209.", "r²SCAN's curve is scaled and tilted to fit the RPA's energies, which scatter about it by 0.5 meV per atom. The symmetry is kept, so nothing here tests whether the crystal is stable.", "The correlation of the outer core of arsenic is left out. In our earlier tests, on PBE's orbitals, that left the volume too large by 0.7% in AlP, 1.1% in AlN and 2.5% in AlAs, and the error allows for it."], "on_the_method": {"caveats": ["The correlation of the outer core of arsenic is left out. In our earlier tests, on PBE's orbitals, that left the volume too large by 0.7% in AlP, 1.1% in AlN and 2.5% in AlAs, and the error allows for it."], "uncertainty_of_the_calculation": {"bulk modulus": "8 GPa"}}}, "run_times": {"this_calculation": ["Our DFT code, r²SCAN relaxation in a fixed cell, 5 runs (2 atoms, 11×11×11 k-mesh, 1 step): 3 to 7 s each on 4 vCPUs (Intel Xeon), summing to 24 s."]}}